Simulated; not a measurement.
{"material": "amorphous Ge₁₉Se₄₉S₃₂", "nominal_atomic_percent": {"Ge": 19.0, "S": 32.0, "Se": 49.0}, "how_its_cells_were_made": "A learned potential (a NEP) cooled 6 melts of about 100 atoms (starting temperature 1200 K) at 0.7 K/ps, under 0.3 GPa, and another, PET-MAD, annealed them. VASP, in r²SCAN+rVV10 without spin, then relaxed each glass's atoms and volume at 0 K. The melts were cooled under a load, which was chosen to bring six trial glasses near their measured densities. So fast a quench leaves more disorder than a real glass has, and the composition may really crystallise or unmix.", "cell": "Number 2 of 6. One cell's values scatter about the glass's.", "atoms_in_the_cell": {"Ge": 19, "S": 32, "Se": 49}, "structure": {"method": "A learned potential's quench, last relaxed in r²SCAN+rVV10 by our DFT code.", "cubic_cell_side_angstrom": 14.366, "positions_angstrom": {"Ge": [[8.16, 6.31, 2.56], [2.09, 5.98, 5.33], [4.11, 3.15, 5.93], [10.23, 10.12, 13.95], [6.24, 9.19, 6.91], [6.8, 1.05, 5.38], [2.57, 9.56, 11.32], [9.08, 12.42, 1.03], [8.24, 8.05, 8.84], [3.74, 8.7, 4.5], [6.35, 3.41, 3.01], [10.92, 10.14, 10.41], [4.18, 12.63, 11.48], [13.3, 4.18, 3.73], [6.49, 12.41, 5.51], [3.79, 10.33, 14.24], [7.73, 4.87, 0.14], [13.72, 13.06, 4.11], [12.19, 11.16, 7.72]], "S": [[12.82, 6.33, 3.34], [13.02, 4.07, 10.02], [3.17, 4.11, 10.98], [8.57, 5.55, 6.64], [8.46, 9.41, 7.08], [4.39, 9.06, 12.53], [5.89, 8.23, 4.94], [1.46, 12.86, 3.33], [3.8, 5.28, 6.6], [10.5, 7.93, 14.12], [6.61, 5.4, 3.91], [3.03, 0.0, 7.63], [2.86, 6.93, 3.45], [3.78, 12.5, 13.68], [4.31, 2.78, 3.71], [11.6, 10.95, 12.38], [5.18, 14.02, 4.69], [10.49, 2.68, 8.03], [7.93, 2.0, 3.73], [9.55, 0.14, 0.32], [9.28, 6.1, 8.48], [7.05, 6.94, 0.71], [9.4, 4.68, 1.63], [2.18, 0.35, 9.47], [8.19, 11.0, 13.89], [12.85, 0.56, 9.97], [12.62, 6.01, 9.69], [11.83, 2.86, 4.78], [12.47, 0.2, 11.9], [5.2, 9.99, 1.57], [7.69, 12.97, 2.64], [6.35, 12.12, 11.17]], "Se": [[0.73, 4.06, 5.28], [0.78, 0.24, 0.23], [2.32, 4.94, 14.34], [12.68, 8.26, 0.34], [6.92, 1.07, 12.2], [13.38, 13.2, 0.77], [13.14, 7.03, 11.62], [13.84, 3.07, 1.71], [14.16, 12.49, 7.6], [2.26, 1.66, 6.39], [5.87, 7.86, 8.82], [11.31, 3.4, 11.35], [2.83, 11.43, 9.92], [11.36, 10.75, 5.53], [3.83, 0.58, 10.93], [12.23, 3.48, 6.98], [1.6, 9.68, 0.51], [5.11, 11.25, 7.04], [13.24, 6.18, 1.09], [9.14, 8.67, 10.95], [9.37, 7.87, 3.85], [10.15, 6.07, 5.16], [12.32, 14.26, 2.6], [6.75, 13.09, 9.29], [3.76, 10.64, 3.13], [0.81, 7.65, 6.39], [0.79, 10.27, 12.75], [13.36, 10.71, 4.33], [10.3, 11.92, 8.97], [8.34, 4.92, 12.22], [12.5, 2.27, 12.94], [1.05, 6.53, 11.68], [10.98, 11.12, 1.59], [8.22, 13.82, 6.42], [6.08, 2.56, 7.06], [5.3, 4.05, 10.44], [12.8, 9.35, 9.16], [7.44, 11.07, 3.79], [2.05, 7.73, 9.93], [1.8, 3.65, 1.79], [6.35, 5.9, 11.5], [7.48, 1.01, 10.0], [6.1, 3.22, 0.65], [10.99, 0.6, 8.68], [2.56, 9.26, 6.51], [13.37, 14.18, 6.17], [1.94, 0.37, 2.37], [2.76, 3.06, 12.86], [9.16, 0.19, 12.54]]}}, "density": {"method": "The volume that VASP's r²SCAN+rVV10 gave after the learned potential's quench.", "known_error": "It was about 4% under the measured density in 32 chalcogenide glasses and films.", "g_per_cm3": 3.51}, "thermal_conductivity": {"method": "Calculated by the harmonic theory of Allen and Feldman, in r²SCAN+rVV10 without spin, by our plane-wave PAW DFT code. That relaxed the cell's atoms again at its volume, to 0.003 eV/Å, and found its force constants by perturbation theory, at 300 eV and Γ. They were interpolated to 4×4×4 wavevectors, with the long-ranged forces of the Born charges. A mode's diffusivity sums its couplings to the others by the heat flux, and we gave that sum's delta function a Gaussian's standard deviation of 0.47 meV, which is four spacings of the lower half of the modes. The modes have Bose–Einstein statistics, and the structure is frozen at every temperature. Anharmonicity, the long free paths of sound waves, any electrons' heat and a film's interfaces are left out.", "known_error": "It usually reads low, and it failed its check on changes. For about 35 chalcogenide glasses and films at room temperature, it gave a median of about 0.75 of the measured value, and 0.6 to 1.15 for eight in ten. Most bulk selenides read about 0.7, as did Ge₂Sb₂Te₅, the best-measured film, while one laboratory's films and two Te-rich glasses mostly read high. It followed the changes among bulk Ge–Ga–Se glasses, but among like tellurides it did worse than assuming none. Other temperatures are unchecked, and many such glasses soften or crystallise below 600 K.", "at_300_k_w_per_m_k": 0.138, "along_x_y_and_z_at_300_k_w_per_m_k": [0.0964, 0.148, 0.17], "by_temperature_w_per_m_k": {"100 K": 0.124, "150 K": 0.132, "200 K": 0.135, "250 K": 0.137, "300 K": 0.138, "400 K": 0.139, "500 K": 0.14, "600 K": 0.14}}, "dielectric_response": {"method": "Perturbation theory in r²SCAN+rVV10 by our DFT code, on one shifted k-point, with the ions' part from the harmonic modes at Γ. One soft mode can dominate that part in a cell.", "known_error": "These weren't checked against measurements, and defect levels in a quenched cell's gap can inflate them. In 99 chalcogenide cells the electronic constant was a median 6% above that of a method in VASP, and the static one 9%.", "electronic_dielectric_constant": 5.57, "static_dielectric_constant": 6.9, "mean_born_charges_e": {"Ge": 2.46, "S": -0.94, "Se": -0.34}}, "run_times": ["r²SCAN+rVV10 relaxation, perturbation theory with a field and Allen–Feldman sums in our DFT code (100 atoms): 795 s on 16 vCPUs (AMD EPYC)."]}